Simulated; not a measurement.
{"material": "TiAl(101) on VB(111) (CrB structure)", "family": "metal films on borides", "design": {"metal": "TiAl(101)", "substrate": "VB(111)"}, "interface": "TiAl(101) on VB(111) (CrB structure)", "metal_structure": "L1₀", "model": "A clean film on a clean face, at 0 K. It is strained to a common cell with at least six of its atoms to a layer, and never to a smaller one or a multiple of that, even where the two lattices match, so it usually meets the face at many different sites. The work of adhesion is the work to part them, or twice the metal's surface energy if that is less. The contact angle follows from it by the Young–Dupré equation.", "method": "r²SCAN+rVV10 with PAW at 450 eV, in the DFT code. The learned potential PET-MAD searched for the face's reconstruction and the film's placing, and DFT relaxed the lowest that it found, with the ceramic's lower half held and the film's outer layers rigid. There is no dipole correction. Each material's crystal and surface energy, and an insulator's band edges, were calculated once beforehand, and aren't among this design's timed runs.", "check_against_measurements": {"summary": "The work of adhesion was compared with published wetting, mostly read at second hand (Samsonov 1973, Passerone 2006 and 2007, and others). Nearly all is of liquid drops, whose works were divided by 0.78, the median ratio of the liquids' measured tensions to the calculated surface energies. On 18 pairs, changes were 1.21 J/m² off, against 1.36 for predicting none. All 18 were calculated to wet fully, though 13 were measured at over 90°, perhaps on oxidised faces. Each value is then twice the metal's surface energy, whatever the substrate. With one disputed pair, Cu on TiB₂, the method is no better than predicting no change. The height is unchecked. Those pairs are all on TiB₂, ZrB₂ and HfB₂, so the other borides are unchecked, as are films of Sb, Bi and compounds.", "properties": {"work of adhesion": {"bar": "missed, with an error in a change of 1.21 J/m² where at most 0.45 was allowed, and 55% of signs right where 80% were needed", "least_change_taken_as_resolved": "1.3 J/m²"}}}, "warnings": ["The film is perfectly ordered, and none of its elements is let gather at a face. Its contact angle is only formal."], "work_of_adhesion_J_per_m2": 4.09, "work_to_part_J_per_m2": 4.53, "work_to_part_before_sides_relax_J_per_m2": 4.93, "work_to_part_by_PET_MAD_J_per_m2": 3.97, "contact_angle_degrees": 0, "metal_surface_energy_J_per_m2": 2.05, "ceramic_surface_energy_mean_of_both_faces_J_per_m2": 3.82, "first_layer_above_highest_ceramic_atom_angstrom": 1.73, "first_layer_to_nearest_ceramic_atom": {"Al–B": {"least_angstrom": 2.14, "mean_angstrom": 2.34}, "Al–V": {"least_angstrom": 2.58, "mean_angstrom": 2.62}, "Ti–B": {"least_angstrom": 2.15, "mean_angstrom": 2.34}, "Ti–V": {"least_angstrom": 2.52, "mean_angstrom": 2.68}}, "in_the_top_angstrom_of_a_cell_of_the_bare_face": "2 B and 2 V", "area_angstrom2": 69.9, "film_principal_strains": [0.0535, -0.041], "angle_as_laid_between_film_shortest_in_plane_bond_and_face_shortest_repeat_degrees": 37.9, "k_mesh": [5, 2, 1], "crystals": ["VB is indexed in Cmcm, with a = 3.025 Å, b = 7.993 Å, c = 2.954 Å, as DFT relaxed it. It started from the Crystallography Open Database's entry 2107291, which PET-MAD relaxed first.", "TiAl is indexed in P4/mmm, with a = 2.806 Å, c = 4.057 Å, as DFT relaxed it. It started from the Materials Project's entry mp-1953, which PET-MAD relaxed first."], "structure_relaxed_by_PET_MAD": {"cell_angstrom": [[-3.203, 4.091, 0.0], [-10.688, -8.181, 0.0], [0.0, 0.0, 28.673]], "elements": ["B", "B", "B", "B", "V", "V", "V", "V", "V", "V", "V", "V", "B", "B", "B", "B", "B", "B", "B", "B", "V", "V", "V", "V", "V", "V", "V", "V", "B", "B", "B", "B", "B", "B", "B", "B", "V", "V", "V", "V", "V", "V", "V", "V", "B", "B", "B", "B", "B", "B", "B", "B", "V", "V", "V", "V", "V", "V", "V", "V", "B", "B", "B", "B", "B", "B", "B", "B", "V", "V", "V", "V", "V", "V", "V", "V", "B", "B", "B", "B", "Ti", "Ti", "Ti", "Ti", "Ti", "Al", "Al", "Al", "Al", "Al", "Ti", "Ti", "Ti", "Ti", "Ti", "Al", "Al", "Al", "Al", "Al", "Ti", "Ti", "Ti", "Ti", "Ti", "Al", "Al", "Al", "Al", "Al", "Ti", "Ti", "Ti", "Ti", "Ti", "Al", "Al", "Al", "Al", "Al"], "positions_angstrom": [[-8.516, -0.472, 5.5], [-9.587, -4.562, 5.5], [-3.172, 3.619, 5.5], [-4.243, -0.472, 5.5], [-5.368, -2.404, 5.672], [-9.641, -2.404, 5.672], [-10.712, -6.495, 5.672], [-4.297, 1.686, 5.672], [-7.436, -4.029, 6.098], [-11.709, -4.029, 6.098], [-2.092, 0.062, 6.098], [-6.365, 0.062, 6.098], [-7.548, -1.814, 6.079], [-8.618, -5.905, 6.079], [-2.204, 2.276, 6.079], [-3.275, -1.814, 6.079], [-8.468, -2.63, 7.49], [-9.539, -6.721, 7.49], [-3.124, 1.46, 7.49], [-4.195, -2.63, 7.49], [-8.579, -0.424, 7.68], [-9.65, -4.514, 7.68], [-3.235, 3.667, 7.68], [-4.306, -0.424, 7.68], [-6.374, -2.068, 8.067], [-10.647, -2.068, 8.067], [-11.718, -6.159, 8.067], [-5.303, 2.022, 8.067], [-7.543, -3.944, 8.267], [-11.816, -3.944, 8.267], [-2.199, 0.146, 8.267], [-6.472, 0.146, 8.267], [-7.41, -0.676, 9.541], [-8.481, -4.767, 9.541], [-12.754, -4.767, 9.541], [-3.137, -0.676, 9.541], [-8.58, -2.555, 9.714], [-9.651, -6.646, 9.714], [-3.236, 1.535, 9.714], [-4.307, -2.555, 9.714], [-5.301, -0.104, 10.118], [-6.373, -4.206, 10.132], [-10.645, -4.198, 10.146], [-1.03, -0.103, 10.136], [-6.476, -1.995, 10.286], [-10.743, -1.997, 10.316], [-11.813, -6.079, 10.31], [-5.4, 2.104, 10.289], [-7.41, -2.816, 11.591], [-11.68, -2.812, 11.628], [-2.071, 1.286, 11.603], [-6.342, 1.286, 11.568], [-7.5, -0.604, 11.752], [-8.567, -4.705, 11.797], [-12.85, -4.693, 11.789], [-3.231, -0.595, 11.762], [-5.303, -2.236, 12.14], [-9.564, -2.25, 12.226], [-10.649, -6.349, 12.212], [-4.248, 1.861, 12.17], [-5.407, -0.025, 12.315], [-6.47, -4.136, 12.343], [-10.743, -4.133, 12.367], [-1.149, -0.029, 12.363], [-6.313, -0.84, 13.654], [-7.353, -4.948, 13.724], [-11.66, -4.981, 13.657], [-2.084, -0.858, 13.696], [-7.437, -2.749, 13.799], [-11.713, -2.778, 13.934], [-2.187, 1.336, 13.851], [-6.463, 1.339, 13.765], [-8.462, -0.251, 14.144], [-9.542, -4.436, 14.156], [-3.163, 3.75, 14.168], [-4.233, -0.261, 14.12], [-5.345, -2.134, 14.251], [-9.542, -2.145, 14.497], [-10.728, -6.312, 14.458], [-4.394, 1.92, 14.346], [-14.728, -3.615, 16.357], [-16.687, -5.328, 16.055], [-19.093, -6.901, 16.318], [-21.266, -8.685, 16.07], [-23.357, -10.264, 16.386], [-11.96, -4.977, 15.929], [-14.125, -6.582, 16.24], [-16.56, -8.232, 16.104], [-18.625, -9.895, 16.273], [-20.739, -11.44, 16.392], [-12.58, -6.533, 18.555], [-14.716, -8.196, 18.484], [-16.902, -9.764, 18.546], [-18.991, -11.459, 18.565], [-21.176, -13.068, 18.58], [-13.103, -3.689, 18.589], [-15.246, -5.327, 18.544], [-17.38, -6.928, 18.512], [-19.554, -8.57, 18.545], [-21.671, -10.189, 18.589], [-13.585, -5.278, 20.866], [-15.722, -6.914, 20.866], [-17.86, -8.55, 20.866], [-19.998, -10.186, 20.866], [-22.135, -11.823, 20.866], [-14.117, -2.414, 20.866], [-16.255, -4.051, 20.866], [-18.392, -5.687, 20.866], [-20.53, -7.323, 20.866], [-22.668, -8.959, 20.866], [-14.621, -3.954, 23.174], [-16.759, -5.59, 23.174], [-18.896, -7.226, 23.174], [-21.034, -8.863, 23.174], [-23.172, -10.499, 23.174], [-11.951, -5.181, 23.174], [-14.089, -6.817, 23.174], [-16.226, -8.454, 23.174], [-18.364, -10.09, 23.174], [-20.501, -11.726, 23.174]]}, "structure_relaxed_by_DFT": {"cell_angstrom": [[-3.203, 4.091, 0.0], [-10.688, -8.181, 0.0], [0.0, 0.0, 28.673]], "elements": ["B", "B", "B", "B", "V", "V", "V", "V", "V", "V", "V", "V", "B", "B", "B", "B", "B", "B", "B", "B", "V", "V", "V", "V", "V", "V", "V", "V", "B", "B", "B", "B", "B", "B", "B", "B", "V", "V", "V", "V", "V", "V", "V", "V", "B", "B", "B", "B", "B", "B", "B", "B", "V", "V", "V", "V", "V", "V", "V", "V", "B", "B", "B", "B", "B", "B", "B", "B", "V", "V", "V", "V", "V", "V", "V", "V", "B", "B", "B", "B", "Ti", "Ti", "Ti", "Ti", "Ti", "Al", "Al", "Al", "Al", "Al", "Ti", "Ti", "Ti", "Ti", "Ti", "Al", "Al", "Al", "Al", "Al", "Ti", "Ti", "Ti", "Ti", "Ti", "Al", "Al", "Al", "Al", "Al", "Ti", "Ti", "Ti", "Ti", "Ti", "Al", "Al", "Al", "Al", "Al"], "positions_angstrom": [[-8.516, -0.472, 5.5], [-9.587, -4.562, 5.5], [-3.172, 3.619, 5.5], [-4.243, -0.472, 5.5], [-5.368, -2.404, 5.672], [-9.641, -2.404, 5.672], [-10.712, -6.495, 5.672], [-4.297, 1.686, 5.672], [-7.436, -4.029, 6.098], [-11.709, -4.029, 6.098], [-2.092, 0.062, 6.098], [-6.365, 0.062, 6.098], [-7.548, -1.814, 6.079], [-8.618, -5.905, 6.079], [-2.204, 2.276, 6.079], [-3.275, -1.814, 6.079], [-8.468, -2.63, 7.49], [-9.539, -6.721, 7.49], [-3.124, 1.46, 7.49], [-4.195, -2.63, 7.49], [-8.579, -0.424, 7.68], [-9.65, -4.514, 7.68], [-3.235, 3.667, 7.68], [-4.306, -0.424, 7.68], [-6.374, -2.068, 8.067], [-10.647, -2.068, 8.067], [-11.718, -6.159, 8.067], [-5.303, 2.022, 8.067], [-7.543, -3.944, 8.267], [-11.816, -3.944, 8.267], [-2.199, 0.146, 8.267], [-6.472, 0.146, 8.267], [-7.41, -0.676, 9.541], [-8.481, -4.767, 9.541], [-12.754, -4.767, 9.541], [-3.137, -0.676, 9.541], [-8.58, -2.555, 9.714], [-9.651, -6.646, 9.714], [-3.236, 1.535, 9.714], [-4.307, -2.555, 9.714], [-5.297, -0.103, 10.107], [-6.369, -4.204, 10.118], [-10.645, -4.196, 10.138], [-1.028, -0.099, 10.129], [-6.477, -1.993, 10.282], [-10.744, -1.994, 10.31], [-11.815, -6.077, 10.313], [-5.397, 2.105, 10.289], [-7.401, -2.818, 11.575], [-11.677, -2.814, 11.619], [-2.071, 1.282, 11.601], [-6.335, 1.282, 11.563], [-7.496, -0.609, 11.744], [-8.559, -4.712, 11.787], [-12.852, -4.694, 11.784], [-3.231, -0.601, 11.759], [-5.296, -2.232, 12.114], [-9.556, -2.245, 12.187], [-10.648, -6.345, 12.19], [-4.239, 1.86, 12.155], [-5.402, -0.026, 12.297], [-6.46, -4.136, 12.318], [-10.737, -4.128, 12.351], [-1.144, -0.03, 12.349], [-6.313, -0.838, 13.667], [-7.335, -4.953, 13.7], [-11.655, -4.974, 13.649], [-2.073, -0.857, 13.69], [-7.427, -2.757, 13.771], [-11.691, -2.772, 13.921], [-2.166, 1.326, 13.839], [-6.445, 1.339, 13.758], [-8.448, -0.251, 14.098], [-9.513, -4.434, 14.112], [-3.141, 3.764, 14.139], [-4.23, -0.282, 14.09], [-5.33, -2.149, 14.216], [-9.527, -2.146, 14.444], [-10.707, -6.297, 14.437], [-4.362, 1.917, 14.324], [-14.711, -3.567, 16.344], [-16.61, -5.284, 15.995], [-19.068, -6.868, 16.271], [-21.272, -8.671, 16.012], [-23.358, -10.235, 16.364], [-11.965, -4.939, 15.924], [-14.098, -6.58, 16.209], [-16.57, -8.179, 16.079], [-18.62, -9.876, 16.214], [-20.718, -11.428, 16.341], [-12.593, -6.5, 18.568], [-14.709, -8.171, 18.456], [-16.93, -9.707, 18.518], [-18.992, -11.448, 18.541], [-21.202, -13.017, 18.56], [-13.129, -3.632, 18.599], [-15.242, -5.298, 18.516], [-17.379, -6.882, 18.487], [-19.555, -8.534, 18.507], [-21.676, -10.167, 18.555], [-13.618, -5.228, 20.838], [-15.756, -6.865, 20.838], [-17.894, -8.501, 20.838], [-20.031, -10.137, 20.838], [-22.169, -11.773, 20.838], [-14.151, -2.365, 20.838], [-16.288, -4.001, 20.838], [-18.426, -5.638, 20.838], [-20.564, -7.274, 20.838], [-22.701, -8.91, 20.838], [-14.655, -3.905, 23.146], [-16.792, -5.541, 23.146], [-18.93, -7.177, 23.146], [-21.068, -8.813, 23.146], [-23.205, -10.45, 23.146], [-11.985, -5.132, 23.146], [-14.122, -6.768, 23.146], [-16.26, -8.404, 23.146], [-18.398, -10.04, 23.146], [-20.535, -11.677, 23.146]]}, "work_of_adhesion_is_capped": "The calculated work to part is larger than the metal's own work of cohesion, so the work of adhesion is the latter. The work to part is the interface's, and a margin of under about 0.1 J/m² doesn't settle which would break first.", "run_times": ["search of a film's placings with PET-MAD (120 atoms): 58 s on 16 vCPUs (AMD EPYC).", "r²SCAN+rVV10 relaxation of a slab, 5 runs (40 to 120 atoms): 39 to 135 s each on 16 vCPUs (AMD EPYC, Intel Xeon)."]}